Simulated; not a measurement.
{"formula": "Ba2Pt6ZnSi", "space_group": "R-3m", "property": "Bader charges", "method": {"name": "r²SCAN, with Bader's analysis of the density", "program": "our DFT code", "known_error": "In our tests on over 100 crystals, our DFT code's and VASP's mean charges of an element differed by 0.01 e in the median, and by about 0.3 e at most, in perchlorates, where our DFT code's match a calculation with all the electrons."}, "notes": ["A Bader charge is not an oxidation state: in a salt it's usually smaller, and in an alloy it also counts how the atoms share the space.", "Our own script averages the atoms' charges, and gives any maximum of the density on a bond between two like atoms of a non-metal or metalloid to those atoms.", "Electrons between the atoms, as in an electride, count as an atom's unless the density has a maximum there.", "The values leave out spin–orbit coupling."], "structure": {"cell": {"a": 6.586, "c": 17.114}, "sites": [["Ba", "6c", 0, 0, 0.2919], ["Pt", "18h", 0.1356, 0.8644, 0.1206], ["Zn", "3a", 0, 0, 0], ["Si", "3b", 0, 0, 0.5]], "relaxed_in": "r²SCAN", "starting_structure": "a calculated one from the Alexandria database"}, "values": {"mean_charges_e": {"Ba": 1.39, "Pt": -0.79, "Zn": 0.45, "Si": 1.48}, "mean_basin_volumes_Å3": {"Ba": 25.7, "Pt": 23.3, "Zn": 13.7, "Si": 9.2}}, "ground_state": {"method": "r²SCAN", "program": "our DFT code", "energy_above_hull_meV_per_atom": 47, "magnetic_order": "none"}, "run_times": {"this_property": ["Our DFT code, r²SCAN single point with Bader charges (10 atoms, 432 k-points): 41 s on 4 vCPUs (AMD EPYC)."]}}